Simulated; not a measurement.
{"formula": "SnS2", "space_group": "P-3m1", "property": "point defect", "of": {"defect": "P on S's site"}, "method": {"name": "r²SCAN+rVV10 supercell at one k-point, searched from several starting structures in PBEsol, corrected for its size, and set against HSE06's band edges, with the energies of the states that are stable or nearly so from a larger supercell of 108 atoms", "program": "VASP 6.6.1, with our DFT code for the band edges and the permittivity, and pydefect 0.10.1 for the correction", "known_error": "Twenty-four acceptors' levels were 0.26 eV from measured ones on average, and mostly too deep; formation energies were 0.5 eV off for Schottky and Frenkel pairs, nearly all in halides, and a like calculation of neutral oxygen vacancies was 0.8 eV off; those tests had no larger supercell, with which 21 acceptors' error fell from 0.22 to 0.16 eV."}, "notes": ["Charges from +3 to −1 were calculated, in a supercell of 54 atoms whose images lie 11.0 Å apart. There, at one mean-value k-point, away from Γ, VASP relaxed 17 defect structures with PBEsol, and then, with r²SCAN+rVV10, the best at each charge that the defect held. A relaxation stops, often at its first step in the second functional, once it is predicted to gain under 4 meV more in the first or 8 meV in the second, and that gain is counted. One that runs out of steps may have up to 50 meV left. The size correction (after Kumagai and Oba) uses a static permittivity of 5.6 to 17.0 by axis.", "The remaining notes are on the crystal's structure and ground state.", "The gap in r²SCAN+rVV10 is typically 20 to 30% too narrow, by our tests."], "structure": {"cell": {"a": 3.661, "c": 5.965}, "sites": [["Sn", "1a", 0, 0, 0], ["S", "2d", "1/3", "2/3", 0.2455]], "relaxed_in": "r²SCAN+rVV10", "starting_structure": "a calculated one from the Materials Project"}, "values": {"host_band_gap_eV": 2.32, "stable_charges": [3, 1, 0, -1], "further_charges_may_be_stable": true, "transition_levels": [{"charges": "+3/+1", "above_valence_band_eV": 1.01, "below_conduction_band_eV": 1.31}, {"charges": "+1/0", "above_valence_band_eV": 1.04, "below_conduction_band_eV": 1.28}, {"charges": "0/-1", "above_valence_band_eV": 1.15, "below_conduction_band_eV": 1.17}], "formation_energy_with_fermi_level_at_valence_band_top_eV": {"+3": -1.24, "+2": 0.0, "+1": 0.77, "0": 1.81, "-1": 2.95}, "formation_energy_with_fermi_level_in_mid_gap_eV": 1.79, "growth_for_these_energies": {"favours_the_defect": "most", "chemical_potentials_from_elements_at_0_K_eV": {"P": -0.06, "S": -0.52}, "in_equilibrium_with": ["solid Sn₂S₃ from the Materials Project", "solid Sn₂P₂S₆ from the Materials Project"]}, "unpaired_electrons": {"+3": 0, "+1": 0, "0": 1, "-1": 0}, "capture_of_a_carrier": {"charge_before": 0, "captures": "electron", "zero_phonon_line_eV": 1.17, "relaxation_energy_eV": 0.43, "mean_phonon_energy_meV": 27, "huang_rhys_factor": 16.1, "classical_barrier_to_nonradiative_capture_eV": 0.33, "emission_peak_if_radiative_eV": 0.75, "emission_width_at_300_K_eV": 0.36}}, "ground_state": {"method": "r²SCAN+rVV10", "program": "our DFT code", "energy_above_hull_meV_per_atom": 0, "magnetic_order": "none"}, "notes_on_the_results": {"notes": ["Aligned by the mean electrostatic potential, HSE06's valence-band top lies 0.39 eV below r²SCAN+rVV10's, and its conduction-band bottom 0.19 eV above r²SCAN+rVV10's, whose gap is 1.74 eV with the supercell's settings. These values leave out spin–orbit coupling, which hardly changes the ground state's gap. Unless it is said below, a deep level stays put while those edges move, so its depth changes by that edge's shift.", "With r²SCAN+rVV10, VASP also relaxed the states that are stable or nearly so in a larger supercell, of 108 atoms whose images lie 14.0 Å apart, and corrected them likewise. That changed their energies by +0.84 eV at +3, +0.50 eV at +2, +0.22 eV at +1, −0.05 eV at 0 and −0.08 eV at −1. The results include those changes, while the structures, the relaxation that follows a capture and any other state's energy are the first cell's. Counting from the valence-band top, the first cell alone gave (+3/−1) at 1.28 eV. A still larger cell might move the formation energy by up to as much again, either way.", "The level (+3/+1) takes more than one electron at once (negative U), and there the charge +2 lies 0.24 eV higher.", "At a charge of −1, it has 3 Sn at 2.55 Å, where S had 3 Sn at 2.57 Å. At a charge of 0, with one unpaired electron and 51% of the atoms' spin on one P, it has 3 Sn at 2.57 Å, where S had 3 Sn at 2.57 Å. At a charge of +1, it has 1 S at 2.15 Å and 2 Sn at 2.67 Å, where S had 3 Sn at 2.57 Å, and lies 0.8 Å off the site, and one S atom has moved 0.8 Å towards the defect's site. At a charge of +3, it has 2 S at 2.13 Å, where S had 3 Sn at 2.57 Å, and lies 1.4 Å off the site.", "At a charge of 0 the defect can capture an electron from the conduction-band bottom, which frees 1.17 eV. The atoms then move, by 2.5 amu^½ Å in mass-weighted distance, and give 0.43 eV to phonons, so the emission peaks at 0.75 eV. Of that relaxation, 0.14 eV is the correction for the cell's size, mostly for the ions' polarisation beyond it. The motion and its forces are only those within the cell. By the forces that set off that motion, the phonons' mean energy is 27 meV, and so the Huang–Rhys factor is 16. That makes the band 0.25 eV wide at half its height in the cold, and 0.36 eV at 300 K. The two states' parabolas cross 0.33 eV up, which is the classical barrier to capture without light. Any error in HSE06's gap passes into these energies. Stiff modes rule the phonons' mean energy, so the Huang–Rhys factor is a lower bound. In our tests in GaN, this method's emission peaks were 0.15 to 0.9 eV too low.", "With the Fermi level less than 0.41 eV above the valence-band top its energy is below zero, so it would form until it had pushed the Fermi level back.", "The charge 0 is stable by only 0.05 eV, which is within this method's error, so it may not be stable at all. No charge more positive than +3 was calculated, though it may reach one, so a level may be missing, and the formation energy too high. At a charge of +3 the larger supercell changed the energy by far more than is usual, so the two cells may have relaxed to different structures, and the energies and levels there are less sure. Only the nearest neighbours are listed, so longer bonds may be left out."]}, "run_times": {"this_property": ["Our DFT code, r²SCAN single point, 2 runs (3 atoms): 4 s (196 k-points) and 5 s (700 k-points) on 4 vCPUs (AMD EPYC).", "Our DFT code, r²SCAN single point with band energies, 4 runs (3 atoms): from 3 s (196 k-points, bands at 32 k-points) to 4 s (288 k-points, bands at 4 k-points) on 4 vCPUs (AMD EPYC), summing to 15 s.", "Our DFT code, HSE06 single point with band energies (3 atoms, 196 k-points, bands at 6 k-points): 25 s on 16 vCPUs (AMD EPYC).", "Our DFT code, r²SCAN DFPT Γ-point phonons, permittivity and Born charges with their ground state (3 atoms, 243 k-points, 243-point k-mesh for the density and further k-points of its own for the field's response): 14 s on 4 vCPUs (AMD EPYC).", "pydefect, finite-size charge corrections, 24 runs: 2 to 3 s each on 4 vCPUs (AMD EPYC), summing to 55 s.", "Its runs, timed or not, include those on the perfect crystal, and any on an element, but not those behind its hull of competing phases."]}}